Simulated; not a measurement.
{"step": "SiCl2* → SiCl* + Cl*", "face": "CsCl-type RuSi(110)", "about": "Part of a network of reactions for the thermal atomic layer deposition of RuSi on itself. The slab was cut from the crystal at rev-vdW-DF2's lattice (a = 2.931 Å), and is 6.3 Å thick, with its lowest 50% of atoms held and Ru and Si outermost. In rev-vdW-DF2 it had the lowest surface energy of 8 endings of 5 low-index faces that aren't polar, each in its smallest cell, at chemical potentials midway between those of the film's equilibria with its two neighbouring solids. In rev-vdW-DF2's tests of this slab with Cl, CO and an adatom, a finer k-mesh than the energies' moved an energy of adsorption by up to 0.03 eV (1.5%), a wider cell (where the site was the same) by 0.02 eV (1.1%), and more held layers by 0.04 eV (2.2%), where the percentages are of those energies' mean size. The film is taken to be this form of the crystal, though it may grow in another, or be amorphous.", "method": "Plane-wave PAW DFT in our DFT code. rev-vdW-DF2 made the structures and vibrations, from starts that learned potentials proposed, and r²SCAN+rVV10, optB88-vdW and RPBE are single points on those structures. optB88-vdW is close kin to rev-vdW-DF2, so their agreement shows little, and RPBE has no dispersion, so it binds large fragments too weakly. A star marks what is adsorbed. Each fragment is alone in its cell on a clean face, where a film that grows is crowded and rough. Energies are electronic, with no zero-point energy unless they say so. The slab is Ru32Si32, with its lowest 32 atoms held, in a cell of 0.97 nm² by 22.5 Å, with a dipole correction. Its k-mesh is 2×2 shifted for structures and 3×3 for energies, which are extrapolated from a Gaussian smearing of 0.2 eV. Each energy had a search for lower electronic states. rev-vdW-DF2's also tested for a magnet, and the other methods have spin only where it found one. Wavenumbers are with the slab held still, so by the reduced mass the stretch of a bond to one of its atoms is too low, by up to about half where that atom is much the lighter. Reactants and products are each at their lowest found, and apart, from runs that aren't among those timed here. Free molecules and solids were relaxed in rev-vdW-DF2 too, in cells and meshes of their own, and each method has one cutoff for them and the slab. Atoms count as bonded within 1.22 times the sum of their covalent radii plus 0.1 Å, and hollows of different stacking aren't told apart.", "search": "The learned potential PET-MAD began 18 scans and 40 guesses with the bonds half made, and refined the lowest, which it also tried at 24 other places. Another learned potential climbed from 32 copies of the lowest tops. DFT tried 1 of the lowest paths, and a lower one may exist. Moves between sites and conformers are taken to be faster than the step. One calculator jumped between all these structures, which is the likely cause of any warning on its trajectory's energy.", "known_errors": ["Against 15 barriers of small molecules on Ru, Rh, Ir and NiAl, derived from measurements (three are those of functionals that match molecular beams, one of them RPBE), the mean absolute error was 0.41 eV (46% of the mean size) in rev-vdW-DF2, 0.50 (55%) in r²SCAN+rVV10, 0.35 (39%) in optB88-vdW and 0.16 (18%) in RPBE. On average rev-vdW-DF2 put the 7 from the gas 0.56 eV (77%) too low, the 5 splittings on the surface 0.29 eV (31%) too low and the 3 recombinations 0.28 eV (22%) too high. In rev-vdW-DF2, 29 differences between them of over 0.2 eV (0.87 on average) were 58% off, and 86% had the right sign. So rev-vdW-DF2 missed our pass mark (0.2 eV and 25%, with differences under 50% off and 85% right in sign). RPBE met it. Trends between faces are barely tested. No measured case had a halogen, a precursor or a large ligand, or was on Mo or a silicide.", "A random 162 steps were searched again on PET-MAD alone, about three times as hard and from another seed. In rev-vdW-DF2 its top was over 0.1 eV lower (about 14% of a typical barrier) in 24, and that much higher in 11. Only 10 of the lower ones were converged saddles that lead to the products, and those were at most 0.5 eV lower.", "As a test of the program alone, VASP made r²SCAN+rVV10 single points on the same structures for 1099 steps of smaller fragments without spin. Its barriers differed from our DFT code's by a mean 0.004 eV (0.6% of their mean size), and by at most 0.03."], "outcome": "The top is a saddle that was converged on DFT's forces, with a negative curvature along its mode. DFT relaxations from its two sides gave the structures before and after it. Those could stop at 0.05 eV/Å, so either may be a shelf and no true minimum.", "top_above_the_reactants_eV": {"rev-vdW-DF2": 0.55, "r²SCAN+rVV10": 0.59, "optB88-vdW": 0.58, "RPBE": 0.65, "range": "0.10 eV, 17% of their mean size (0.04 eV without RPBE)"}, "top_above_the_free_molecule_eV": {"rev-vdW-DF2": -1.99, "r²SCAN+rVV10": -2.29, "optB88-vdW": -1.89, "RPBE": -1.16, "range": "1.13 eV, 62% of their mean size (0.40 eV without RPBE)", "signs": "agree"}, "reaction_energy_eV": {"rev-vdW-DF2": 0.42, "r²SCAN+rVV10": 0.42, "optB88-vdW": 0.49, "RPBE": 0.52, "range": "0.10 eV, 22% of their mean size (0.07 eV without RPBE)", "signs": "agree"}, "rates": {"about": "By transition-state theory, at kT/h over the highest in free energy of the top and the two sides, with no tunnelling, diffusion or count of equivalent paths. Where two fragments meet, a constant is per site, and is to be multiplied by both coverages. The adsorbate's atoms vibrate harmonically on a rigid slab, with imaginary modes and those under 50 cm⁻¹ raised to that, which understates the entropy of what is loosely bound.", "°C": [200, 300, 400], "forward": {"rev-vdW-DF2_zero_point_change_to_the_top_eV": -0.02, "rev-vdW-DF2_prefactor_over_the_top_at_300_°C_per_s": "2.8e+12", "log10_rate_constant_per_s": {"rev-vdW-DF2": [6.7, 7.8, 8.5], "r²SCAN+rVV10": [6.4, 7.4, 8.2], "optB88-vdW": [6.4, 7.5, 8.2], "RPBE": [5.6, 6.8, 7.7], "range": [1.1, 1.0, 0.8], "range_without_RPBE": [0.3, 0.4, 0.3]}}, "backward": {"rev-vdW-DF2_zero_point_change_to_the_top_eV": -0.01, "rev-vdW-DF2_prefactor_over_the_top_at_300_°C_per_s": "1.4e+12", "log10_rate_constant_per_s": {"rev-vdW-DF2": [10.8, 11.0, 11.2], "r²SCAN+rVV10": [10.4, 10.7, 10.9], "optB88-vdW": [11.2, 11.4, 11.5], "RPBE": [10.8, 11.0, 11.2], "range": [0.8, 0.7, 0.6], "range_without_RPBE": [0.8, 0.7, 0.6]}}, "from_the_gas": {"about": "Of an ideal gas that is trapped at every collision, and then either leaves or takes this step, on 15 sites a nm².", "collisions_per_site_and_s_at_10_Pa": [8100.0, 7400.0, 6800.0], "log10_chance_per_collision": {"rev-vdW-DF2": [0.0, 0.0, 0.0], "r²SCAN+rVV10": [0.0, 0.0, 0.0], "optB88-vdW": [0.0, 0.0, 0.0], "RPBE": [0.0, 0.0, 0.0], "range": [0.0, 0.0, 0.0], "range_without_RPBE": [0.0, 0.0, 0.0]}}}, "in_rev-vdW-DF2": {"apart": {"SiCl2*": "Si to 2 Ru and 2 Si", "Cl*": "Cl to 2 Ru", "SiCl*": "Si to 2 Ru and 2 Si"}, "along_the_path": {"before": {"eV_against_the_top_on_the_structures_mesh": -0.54, "parting_Si2–Cl3_Å": 2.09, "bonded": "Si to 2 Ru and 2 Si"}, "top": {"eV_against_the_top_on_the_structures_mesh": 0.0, "parting_Si2–Cl3_Å": 2.58, "bonded": "Si to 2 Ru and 1 Si; Cl to 1 Ru"}, "after": {"eV_against_the_top_on_the_structures_mesh": -0.09, "parting_Si2–Cl3_Å": 3.56, "bonded": "Si to 2 Ru and 2 Si; Cl to 1 Ru"}}, "at_the_top": {"bonds_to_the_slab_Å": {"Si2–Ru(s)": [2.33, 2.42], "Si2–Si(s)": [2.62], "Cl3–Ru(s)": [2.68]}, "own_bonds_Å": {"Cl1–Si2": 2.06, "Si2–Cl3": 2.58}, "bader_charge_e": -0.03, "bader_charges_e": {"Cl1": -0.71, "Si2": 1.22, "Cl3": -0.54}, "work_function_eV": {"clean": 5.14, "with_it": 5.34}, "d_band_centre_of_the_bonded_atoms_when_clean_eV": -1.33, "largest_move_of_a_slab_atom_Å": 0.25, "wavenumbers_cm-1": "67i 55 74 84 136 186 219 246 569", "structure_Å": "Cl1 0.00 0.00 3.76; Si2 0.36 -0.40 1.77; Cl3 2.05 -2.28 2.28; Si(s) 1.89 -1.14 -0.22; Ru(s) 0.94 1.14 -0.01; Ru(s) -0.81 -1.16 -0.10; Ru(s) 2.61 -3.48 -0.05"}}, "notes": ["No barrier was sought between the gas and its adsorbed state."], "run_times": ["a search for a fragment's poses with the learned potential PET-MAD (67 atoms): 342 s on 16 vCPUs (AMD EPYC).", "a search for a step's saddles with the learned potential PET-MAD (67 atoms): 590 s on 16 vCPUs (AMD EPYC).", "rev-vdW-DF2 search for a saddle and its ends in our DFT code, with the learned potential PET-MAD choosing the steps (67 atoms): 245 s on 16 vCPUs (AMD EPYC).", "rev-vdW-DF2 relaxation of a slab in our DFT code (64 atoms): 22 s on 16 vCPUs (AMD EPYC).", "rev-vdW-DF2 single point on a slab in our DFT code, with a search for lower electronic states, 3 runs (64 to 67 atoms): 13 to 206 s each on 16 vCPUs (AMD EPYC).", "r²SCAN+rVV10 single point on a slab in our DFT code, with a search for lower electronic states, 2 runs (64 to 67 atoms): 57 to 115 s each on 16 vCPUs (AMD EPYC).", "optB88-vdW single point on a slab in our DFT code, with a search for lower electronic states, 2 runs (64 to 67 atoms): 25 to 44 s each on 16 vCPUs (AMD EPYC).", "RPBE single point on a slab in our DFT code, with a search for lower electronic states, 2 runs (64 to 67 atoms): 15 to 37 s each on 16 vCPUs (AMD EPYC).", "searches for saddles and their ends with a learned potential, and not DFT (67 atoms): 5 s on one shared H100.", "rev-vdW-DF2 force constants of an adsorbate by finite differences in our DFT code (67 atoms): 265 s on 16 vCPUs (AMD EPYC)."]}